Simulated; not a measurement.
{"formula": "LiNO3·3H2O", "space_group": "Cmcm", "property": "electric field gradients and quadrupole couplings", "method": {"name": "r²SCAN+rVV10", "program": "dft", "known_error": "In our tests on 74 crystals, 83 quadrupole couplings of various elements lay typically 10% from the measured ones, and within 25% four times in five, though small ones can be far off."}, "notes": ["The gradients are for atoms at rest. Vzz is the tensor's principal value of largest size. A coupling is the size of eQVzz/h, for the isotope's tabulated quadrupole moment Q (Stone, IAEA, INDC(NDS)-0833, 2021). A site's number counts its element's sites in the structure's order.", "Our tests had no ²H, and no ¹⁴N in a molecule. Where water or a CH₃, NH₃ or NH₄ group turns, a measured coupling is an average, and can be far smaller.", "The remaining notes are on the crystal's structure and ground state.", "The gap in r²SCAN+rVV10 is typically 20 to 30% too narrow, by our tests."], "caution": "Some of these results are doubtful; see the notes after them.", "values": {"sites": {"Li": {"Vzz_1e21_V_per_m2": 0.156, "asymmetry": 0.17, "isotope": "7Li", "quadrupole_coupling_size_MHz": 0.151, "highest_NQR_line_MHz": 0.076}, "N": {"Vzz_1e21_V_per_m2": -0.33, "asymmetry": 0.73, "Vzz_axis": "along a", "isotope": "14N", "quadrupole_coupling_size_MHz": 0.162, "highest_NQR_line_MHz": 0.151}, "H1": {"Vzz_1e21_V_per_m2": 3.86, "asymmetry": 0.1, "isotope": "2H", "quadrupole_coupling_size_MHz": 0.267, "highest_NQR_line_MHz": 0.207}, "H2": {"Vzz_1e21_V_per_m2": 3.47, "asymmetry": 0.13, "isotope": "2H", "quadrupole_coupling_size_MHz": 0.24, "highest_NQR_line_MHz": 0.188}, "H3": {"Vzz_1e21_V_per_m2": 3.94, "asymmetry": 0.12, "isotope": "2H", "quadrupole_coupling_size_MHz": 0.272, "highest_NQR_line_MHz": 0.213}, "O1": {"Vzz_1e21_V_per_m2": 22.3, "asymmetry": 0.76, "isotope": "17O", "quadrupole_coupling_size_MHz": 13.8, "highest_NQR_line_MHz": 3.81}, "O2": {"Vzz_1e21_V_per_m2": -13.6, "asymmetry": 0.79, "isotope": "17O", "quadrupole_coupling_size_MHz": 8.44, "highest_NQR_line_MHz": 2.31}, "O3": {"Vzz_1e21_V_per_m2": 21.2, "asymmetry": 0.87, "isotope": "17O", "quadrupole_coupling_size_MHz": 13.1, "highest_NQR_line_MHz": 3.54}, "O4": {"Vzz_1e21_V_per_m2": -14.1, "asymmetry": 0.82, "isotope": "17O", "quadrupole_coupling_size_MHz": 8.75, "highest_NQR_line_MHz": 2.38}}}, "structure": {"cell": {"a": 6.492, "b": 12.566, "c": 5.933}, "sites": [["Li", "4a", 0, 0, 0], ["N", "4c", 0, 0.2161, 0.25], ["H", "8f", 0, 0.3056, 0.6195], ["H", "8g", 0.186, 0.5408, 0.25], ["H", "8g", 0.2041, 0.4171, 0.25], ["O", "4c", 0, 0.3168, 0.25], ["O", "4c", 0, 0.6476, 0.25], ["O", "8f", 0, 0.1684, 0.066], ["O", "8g", 0.2152, 0.982, 0.25]], "relaxed_in": "r²SCAN+rVV10", "starting_structure": "a measured one from the Crystallography Open Database"}, "ground_state": {"method": "r²SCAN+rVV10", "program": "dft", "energy_above_hull_meV_per_atom": 1, "magnetic_order": "none"}, "notes_on_the_results": {"notes": ["By Löwdin's projections, N's p orbital along the axis of Vzz holds 1.15 electrons, and the two across it 0.98 each on average. These counts move charge from anions to cations, so they compare only between sites with like neighbours, and to about 0.03 electron. In our tests an imbalance of under 0.2 electron followed the gradient poorly.", "Where the asymmetry is near 1, Vzz's sign and axis say little.", "The remaining notes are on the crystal's structure and ground state.", "Its volume ends 7% smaller than in the measured structure from which it began. The calculation leaves out thermal and zero-point expansion."]}, "run_times": {"this_property": ["r²SCAN+rVV10 single point with electric field gradients (28 atoms, 160 k-points): 7 s on 16 vCPUs (AMD EPYC).", "r²SCAN+rVV10 single point (28 atoms, 160 k-points): 9 s on 16 vCPUs (AMD EPYC).", "Together these used 4.3 vCPU-minutes."]}}